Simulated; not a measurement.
{"formula": "H2Se", "space_group": "Pbcm", "property": "spin–orbit splittings at the band edges", "method": {"name": "r²SCAN with spin–orbit coupling", "program": "dft", "known_error": "In our tests on 11 semiconductors with no atom heavier than tellurium, r²SCAN's split-off energies were typically 5% under the measured ones (in Carrier and Wei, arXiv:cond-mat/0403409), while its gaps are usually too narrow, and its spin splittings have had only one test against measurement (Sakano et al., arXiv:1205.3005)."}, "notes": ["The bands, and so the gap, were made self-consistent with spin–orbit coupling, with no atom moved.", "The crystal has an inversion, which with time reversal keeps every level twofold, so no band's spins are split.", "The remaining notes are on the crystal's structure and ground state.", "In a crystal of molecules, the gap in r²SCAN+rVV10 was typically 35 to 45% narrower than by G₀W₀ in our tests."], "structure": {"cell": {"a": 4.201, "b": 13.623, "c": 6.785}, "sites": [["H", "4d", 0.192, 0.2186, 0.25], ["H", "4d", 0.2172, 0.0613, 0.25], ["H", "8e", 0.3274, 0.6224, 0.5929], ["Se", "4d", 0.0376, 0.636, 0.25], ["Se", "4d", 0.4333, 0.3924, 0.25]], "relaxed_in": "r²SCAN+rVV10", "starting_structure": "a guess, made by putting other elements into another crystal's structure, and relaxing or resizing it with learned potentials"}, "values": {"r²SCAN_gap_without_the_coupling_eV": 4.12, "r²SCAN_gap_with_the_coupling_eV": 4.07, "valence_top_at": "Γ", "conduction_bottom_at": "Γ", "valence_spin_splitting_meV": 0, "valence_spin_splitting_coefficient_α_eV_Å": 0, "conduction_spin_splitting_meV": 0, "conduction_spin_splitting_coefficient_α_eV_Å": 0}, "ground_state": {"method": "r²SCAN+rVV10", "program": "dft", "energy_above_hull_meV_per_atom": 0, "magnetic_order": "none"}, "notes_on_the_results": {"notes": ["Without the coupling, neither edge is a threefold level that lies clear of the other bands, so no split-off energy is given."]}, "run_times": {"this_property": ["r²SCAN single point, 2 runs (24 atoms): 13 s (24 k-points) and 26 s (96 k-points) on 4 vCPUs (Intel Xeon).", "r²SCAN single point with band energies, 2 runs (24 atoms, 24 k-points): 11 s (bands at 57 k-points) and 12 s (bands at 27 k-points) on 16 vCPUs (Intel Xeon).", "r²SCAN single point with band energies (24 atoms, 24 k-points, bands at 10 k-points): 16 s on 4 vCPUs (Intel Xeon).", "r²SCAN+SOC single point with band energies (24 atoms, 24 k-points, with a search for the band edges over many further k-points): 21 s on 16 vCPUs (Intel Xeon).", "Together these used 15 vCPU-minutes."]}}